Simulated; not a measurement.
{"formula": "LaAl3", "space_group": "P6_3/mmc", "property": "cell", "units": {"volume": "Å³ per atom", "a": "Å", "c": "Å"}, "notes": ["A calculated cell leaves out zero-point and thermal expansion, unless its method names them.", "The starting structure is a calculated one from the Materials Project, with 8 atoms in the primitive cell.", "A method without structure_from relaxed the crystal itself. Its time sums all of its runs on this crystal, with any search of magnetic orders. A method with structure_from starts from that ground state, whose runs its time leaves out, and so does one with relaxed_again_from, which then relaxes the crystal by its own method. Runs on elements and free atoms, which many crystals share, are mostly left out too. Machines differ, so like runs' times can differ severalfold. K-points are counted before symmetry."], "calculated": {"learned potentials": [{"method": "MACE-MPA-0 (a learned potential that was trained on PBE), at its own relaxed structure and not DFT's", "program": "UPET 0.3.1; MACE 0.3.16; ASE 3.30", "calculation": "a look by learned potentials", "values": {"volume": 22.15}, "vCPU_hours": 0.47, "longest_run": "The learned potentials MACE-MPA-0, PET-MAD, PET-OMat and PET-OMATPES, relaxation in each (6 atoms): 46 s on 4 vCPUs (AMD EPYC)", "time_is_shared_with": ["PET-MAD", "PET-OMATPES", "PET-OMat"]}, {"method": "PET-MAD (a learned potential that was trained on r²SCAN), at its own relaxed structure and not DFT's", "program": "UPET 0.3.1; MACE 0.3.16; ASE 3.30", "calculation": "a look by learned potentials", "values": {"volume": 22.48}, "vCPU_hours": 0.47, "longest_run": "The learned potentials MACE-MPA-0, PET-MAD, PET-OMat and PET-OMATPES, relaxation in each (6 atoms): 46 s on 4 vCPUs (AMD EPYC)", "time_is_shared_with": ["PET-OMATPES", "PET-OMat", "MACE-MPA-0"]}, {"method": "PET-OMat (a learned potential that was trained on PBE), at its own relaxed structure and not DFT's", "program": "UPET 0.3.1; MACE 0.3.16; ASE 3.30", "calculation": "a look by learned potentials", "values": {"volume": 22.26}, "vCPU_hours": 0.47, "longest_run": "The learned potentials MACE-MPA-0, PET-MAD, PET-OMat and PET-OMATPES, relaxation in each (6 atoms): 46 s on 4 vCPUs (AMD EPYC)", "time_is_shared_with": ["PET-MAD", "PET-OMATPES", "MACE-MPA-0"]}, {"method": "PET-OMATPES (a learned potential that was trained on r²SCAN), at its own relaxed structure and not DFT's", "program": "UPET 0.3.1; MACE 0.3.16; ASE 3.30", "calculation": "a look by learned potentials", "values": {"volume": 22.47}, "vCPU_hours": 0.47, "longest_run": "The learned potentials MACE-MPA-0, PET-MAD, PET-OMat and PET-OMATPES, relaxation in each (6 atoms): 46 s on 4 vCPUs (AMD EPYC)", "time_is_shared_with": ["PET-MAD", "PET-OMat", "MACE-MPA-0"]}], "the local density approximation": [{"method": "LDA", "program": "our DFT code", "values": {"volume": 21.17, "a": 6.556, "c": 4.551}, "vCPU_hours": 0.1, "longest_run": "Our DFT code, LDA single point with band energies (8 atoms, 324 k-points, bands at 130 k-points): 27 s on 4 vCPUs (Intel Xeon)"}], "GGAs": [{"method": "AM05", "program": "VASP 6.6.1", "values": {"volume": 21.61, "a": 6.597, "c": 4.587}}, {"method": "BLYP", "program": "our DFT code", "values": {"volume": 23.65, "a": 6.851, "c": 4.655}, "vCPU_hours": 0.25, "longest_run": "Our DFT code, BLYP single point with band energies (8 atoms, 324 k-points, bands at 120 k-points): 26 s on 4 vCPUs (Intel Xeon)"}, {"method": "PBE", "program": "VASP 6.6.1", "values": {"volume": 22.38, "a": 6.703, "c": 4.601}}, {"method": "PBE", "program": "our DFT code", "values": {"volume": 22.39, "a": 6.689, "c": 4.623}, "vCPU_hours": 0.066, "longest_run": "Our DFT code, PBE relaxation (8 atoms, 288 k-points, 6 steps): 15 s on 4 vCPUs (AMD EPYC)"}, {"method": "PBEsol", "program": "our DFT code", "values": {"volume": 21.68, "a": 6.598, "c": 4.599}, "vCPU_hours": 0.078, "longest_run": "Our DFT code, PBEsol single point with band energies (8 atoms, 324 k-points, bands at 120 k-points): 16 s on 4 vCPUs (AMD EPYC)"}, {"method": "PBEsol", "program": "VASP 6.6.1", "values": {"volume": 21.68, "a": 6.61, "c": 4.585}}, {"method": "revPBE", "program": "our DFT code", "values": {"volume": 22.78, "a": 6.731, "c": 4.644}, "vCPU_hours": 0.072, "longest_run": "Our DFT code, revPBE relaxation (8 atoms, 288 k-points, 6 steps): 22 s on 4 vCPUs (Intel Xeon)"}, {"method": "RPBE", "program": "our DFT code", "values": {"volume": 22.91, "a": 6.746, "c": 4.65}, "vCPU_hours": 0.099, "longest_run": "Our DFT code, RPBE single point with band energies (8 atoms, 324 k-points, bands at 120 k-points): 31 s on 4 vCPUs (Intel Xeon)"}], "GGAs with dispersion forces": [{"method": "BEEF-vdW", "program": "VASP 6.6.1", "values": {"volume": 22.35, "a": 6.699, "c": 4.599}}, {"method": "optB86b-vdW", "program": "VASP 6.6.1", "values": {"volume": 22.11, "a": 6.666, "c": 4.597}}, {"method": "optB88-vdW", "program": "VASP 6.6.1", "values": {"volume": 22.48, "a": 6.722, "c": 4.596}}, {"method": "PBE+D3", "program": "our DFT code", "values": {"volume": 21.49, "a": 6.592, "c": 4.57}, "vCPU_hours": 0.1, "longest_run": "Our DFT code, PBE+D3 relaxation (8 atoms, 288 k-points, 6 steps): 21 s on 4 vCPUs (Intel Xeon)"}, {"method": "rev-vdW-DF2", "program": "VASP 6.6.1", "values": {"volume": 22.15, "a": 6.67, "c": 4.598}}, {"method": "revPBE+D3", "program": "our DFT code", "values": {"volume": 21.14, "a": 6.551, "c": 4.549}, "vCPU_hours": 0.11, "longest_run": "Our DFT code, revPBE+D3 single point with band energies (8 atoms, 324 k-points, bands at 130 k-points): 26 s on 4 vCPUs (Intel Xeon)"}, {"method": "rVV10", "program": "VASP 6.6.1", "values": {"volume": 22.51, "a": 6.725, "c": 4.598}}, {"method": "vdW-DF-cx", "program": "VASP 6.6.1", "values": {"volume": 21.91, "a": 6.635, "c": 4.598}}, {"method": "vdW-DF2", "program": "VASP 6.6.1", "values": {"volume": 23.7, "a": 6.878, "c": 4.628}}, {"method": "vdW-DF3-opt2", "program": "VASP 6.6.1", "values": {"volume": 22.05, "a": 6.659, "c": 4.593}}], "meta-GGAs": [{"method": "LAK", "program": "VASP 6.6.1", "values": {"volume": 22.87, "a": 6.798, "c": 4.572}}, {"method": "MS2", "program": "VASP 6.6.1", "values": {"volume": 21.9, "a": 6.648, "c": 4.578}}, {"method": "revTPSS", "program": "VASP 6.6.1", "values": {"volume": 21.83, "a": 6.627, "c": 4.591}}, {"method": "r²SCAN", "program": "our DFT code", "values": {"volume": 22.42, "a": 6.732, "c": 4.57}, "vCPU_hours": 0.082, "longest_run": "Our DFT code, r²SCAN single point with band energies (8 atoms, 324 k-points, bands at 130 k-points): 16 s on 4 vCPUs (AMD EPYC)"}, {"method": "r²SCAN", "program": "VASP 6.6.1", "values": {"volume": 22.43, "a": 6.733, "c": 4.57}}, {"method": "r²SCAN", "program": "ABINIT 10.8.3", "values": {"volume": 22.49, "a": 6.74, "c": 4.574}}, {"method": "r²SCAN+D3", "program": "our DFT code", "values": {"volume": 22.01, "a": 6.686, "c": 4.549}, "vCPU_hours": 0.11, "longest_run": "Our DFT code, r²SCAN+D3 single point with band energies (8 atoms, 324 k-points, bands at 130 k-points): 29 s on 4 vCPUs (Intel Xeon)"}, {"method": "r²SCAN+D4", "program": "our DFT code", "values": {"volume": 22.17, "a": 6.704, "c": 4.558}, "vCPU_hours": 0.13, "longest_run": "Our DFT code, r²SCAN+D4 single point with band energies (8 atoms, 324 k-points, bands at 130 k-points): 24 s on 4 vCPUs (Intel Xeon)"}, {"method": "r²SCAN+rVV10", "program": "our DFT code", "values": {"volume": 22.23, "a": 6.707, "c": 4.564}, "vCPU_hours": 0.2, "longest_run": "Our DFT code, r²SCAN+rVV10 single point (8 atoms, 704 k-points): 17 s on 4 vCPUs (Intel Xeon)"}, {"method": "SCAN", "program": "VASP 6.6.1", "values": {"volume": 22.23, "a": 6.702, "c": 4.573}}], "hybrid functionals": [{"method": "B3LYP", "program": "our DFT code", "values": {"volume": 23.18, "a": 6.731, "c": 4.725}, "vCPU_hours": 0.58, "longest_run": "Our DFT code, B3LYP relaxation (8 atoms, 96 k-points, 6 steps): 1.9 min on 16 vCPUs (AMD EPYC)"}, {"method": "HSE06", "program": "our DFT code", "values": {"volume": 22.26, "a": 6.623, "c": 4.688}, "vCPU_hours": 0.79, "longest_run": "Our DFT code, HSE06 relaxation (8 atoms, 96 k-points, 6 steps): 2.6 min on 16 vCPUs (Intel Xeon)"}, {"method": "HSE06", "program": "VASP 6.6.1", "values": {"volume": 22.12, "a": 6.719, "c": 4.526}}, {"method": "HSE06+D3", "program": "our DFT code", "values": {"volume": 21.02, "a": 6.49, "c": 4.611}, "vCPU_hours": 0.51, "longest_run": "Our DFT code, HSE06+D3 relaxation (8 atoms, 96 k-points, 6 steps): 72 s on 16 vCPUs (AMD EPYC)"}, {"method": "HSEsol", "program": "our DFT code", "values": {"volume": 21.78, "a": 6.57, "c": 4.662}, "vCPU_hours": 0.63, "longest_run": "Our DFT code, HSEsol relaxation (8 atoms, 96 k-points, 5 steps): 2.0 min on 16 vCPUs (Intel Xeon)"}, {"method": "PBE0", "program": "our DFT code", "values": {"volume": 22.22, "a": 6.612, "c": 4.695}, "vCPU_hours": 1.3, "longest_run": "Our DFT code, PBE0 relaxation (8 atoms, 96 k-points, 6 steps): 4.6 min on 16 vCPUs (Intel Xeon)"}, {"method": "r²SCAN0", "program": "our DFT code", "values": {"volume": 22.26, "a": 6.636, "c": 4.669}, "vCPU_hours": 0.53, "longest_run": "Our DFT code, r²SCAN0 relaxation (8 atoms, 96 k-points, 6 steps): 1.7 min on 16 vCPUs (AMD EPYC)"}, {"method": "r²SCANh", "program": "our DFT code", "values": {"volume": 22.35, "a": 6.648, "c": 4.672}, "vCPU_hours": 1.3, "longest_run": "Our DFT code, r²SCANh relaxation (8 atoms, 96 k-points, 6 steps): 4.4 min on 16 vCPUs (Intel Xeon)"}]}, "without_a_value": [{"methods": ["r²SCAN-L in VASP"], "why": "Our set-up doesn't run it."}, {"methods": ["OFR2 in VASP"], "why": "Our set-up doesn't run it."}]}